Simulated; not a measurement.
{"formula": "K4Mn2O7", "space_group": "C2/m", "property": "effective masses", "method": {"name": "r²SCAN+U without spin–orbit coupling or phonons, as the bare bands' conductivity masses, averaged over each edge's carriers at 300 K", "program": "The DFT code and BoltzTraP2 26.3.1"}, "notes": ["A carrier's mass is the harmonic mean over directions.", "The distance to the next band is the least at one k-point, among the states within 0.1 eV of the edge.", "The moments are held in their order, which a real crystal may have lost at 300 K. Another order, even of nearly the same energy, can halve or double a heavy mass.", "These masses can depend strongly on the U, and with the same U two codes differed by a quarter in one of our tests. Real carriers in such a crystal may hop as small polarons, which are left out.", "Coordinates of k are in the reciprocal axes of the conventional cell.", "The remaining notes are on the crystal's structure and ground state.", "In our tests on oxides, the gap in r²SCAN with a U missed measured ones by 0.5 eV on average, and was about as often too wide as too narrow.", "r²SCAN+U can choose the wrong magnetic order, or give one to a crystal that really has none."], "caution": "Some of these results are doubtful; see the notes after them.", "structure": {"cell": {"a": 10.228, "b": 6.166, "c": 7.124, "beta": 103.01}, "sites": [["K", "2a", 0, 0, 0], ["K", "2c", 0, 0, 0.5], ["K", "4i", 0.3257, 0, 0.2947], ["Mn", "4i", 0.3635, 0, 0.7985], ["O", "2b", 0, 0.5, 0], ["O", "4i", 0.2169, 0, 0.8613], ["O", "8j", 0.1146, 0.2779, 0.324]], "relaxed_in": "r²SCAN+U (U = 1.7 eV on Mn)", "starting_structure": "a guess, made by putting other elements into another crystal's structure, and relaxing or resizing it with learned potentials"}, "values": {"electron_mass_mₑ": 8.6, "electron_masses_by_direction_mₑ": {"at 5° from the normal to the bc plane": 5.5, "along b": 8.7, "at 5° from c": 21}, "electron_density_of_states_mass_mₑ": 6.3, "effective_density_of_conduction_states_at_300_K_per_cm3": 3.9e+20, "conduction_bottom_at": "zone-boundary point k = (1, 0, 0)", "distance_to_the_next_conduction_band_of_its_spin_eV": 0.73, "hole_mass_mₑ": 8.9, "hole_masses_by_direction_mₑ": {"at 9° from [101]": 5.6, "along b": 9.6, "at 12° from [10−1]": 19}, "hole_density_of_states_mass_mₑ": 8.6, "effective_density_of_valence_states_at_300_K_per_cm3": 6.4e+20, "valence_top_at": "zone-boundary point k = (1, 0, 0)", "distance_to_the_next_valence_band_of_its_spin_eV": 0.02}, "ground_state": {"method": "r²SCAN+U", "program": "dft", "energy_above_hull_meV_per_atom": 39, "magnetic_order": "antiferromagnetic"}, "notes_on_the_results": {"notes": ["The gap of these bands, 1.68 eV, is well under HSE06's, 3.07, but HSE06 can overstate the gaps of such compounds, so either may be the nearer."], "on_the_method": {"known_error": "We have no test on magnets or on bands as narrow as its electrons' and holes', whose masses depend strongly on the functional and the U, and whose real carriers often hop as small polarons."}}, "run_times": {"this_property": ["r²SCAN+U single point with band energies, 4 runs (13 atoms, 192 k-points, spin-polarised): from 43 s (bands at 72 k-points) to 96 s (bands at 320 k-points) on 16 vCPUs (Intel Xeon), summing to 4.9 min.", "BoltzTraP2, band interpolation and Boltzmann transport (13 atoms, 6 bands, 320 irreducible k-points): 4 s on 4 vCPUs (AMD EPYC).", "Together these used 78 vCPU-minutes."]}}